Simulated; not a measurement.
{"formula": "C15H7NO3", "space_group": "P2_1", "property": "relaxed structure and formation energy", "method": {"name": "r²SCAN+rVV10", "program": "dft", "known_error": "On molecular and organic crystals with hydrogen in our tests, none with a Hubbard U, it put 14 formation energies 0.1 eV per atom below their measured enthalpies, and made volumes 5% too small, on average. Its competing phases and elements may have used any of our builds. Put on one zero, their energies agreed within 0.13 meV per atom in nine of ten, but about one magnetic run in fifty ended in another state."}, "notes": ["The hull is built from a list of measured and predicted phases of these elements, in the same method. Most of those were relaxed by a learned potential and then loosely by DFT, which in a few left the potential's cell as it was.", "The formation energy leaves out zero-point energy, which matters with so much hydrogen, and in our tests those of compounds rich in N–H bonds lay 0.06 to 0.19 eV per atom below their measured enthalpies.", "The cohesive energy is relative to free atoms, and not to free molecules.", "An organic compound can lie far above the hull and still keep, since its bonds change only over high barriers.", "The groups are judged by their atoms' distances, and leave out bonds to metals.", "A label such as C1 counts that element's sites, in the structure's order.", "The formation energy is relative to graphite, H₂ molecules, O₂ molecules and N₂ molecules.", "Our list of phases has no other structure of this formula, so none was compared."], "caution": "Some of these results are doubtful; see the notes after them.", "values": {"formation_energy_eV_per_atom": -0.178, "energy_above_hull_meV_per_atom": 224, "cohesive_energy_eV_per_atom": 5.77, "band_gap_eV": 1.59, "gap_is_direct": true, "least_direct_gap_eV": 1.59, "density_g_per_cm3": 1.67, "volume_Å3_per_atom": 9.52, "magnetic_order": "none", "covalent_groups_of_non_metals_per_formula_unit": {"C15H7NO3": 1}, "dimensions_of_bonding": 0, "is_polar": true, "nearest_neighbours_Å": {"H–N": 1.03, "C–H": 1.08, "C–O": 1.21, "C–C": 1.36}, "neighbours": {"C1, C3, C4, C5, C8 and C11": "3 C at 1.36 to 1.50 Å", "C2, C9, C10, C13, C14 and C15": "1 H at 1.08 to 1.09 Å and 2 C at 1.38 to 1.42 Å (C–C–C 120 to 121°)", "C6 and C12": "1 O at 1.21 to 1.22 Å, 1 N at 1.38 to 1.39 Å and 1 C at 1.48 to 1.50 Å", "C7": "1 O at 1.24 Å and 2 C at 1.45 and 1.48 Å", "H1, H2, H3, H5, H6 and H7": "1 C at 1.08 to 1.09 Å", "H4": "1 N at 1.03 Å, facing 1 O at 1.81 Å (N–H···O 169°)", "O1, O2 and O3": "1 C at 1.21 to 1.24 Å", "N": "1 H at 1.03 Å and 2 C at 1.38 and 1.39 Å (C–N–C 112°)"}, "lowest_mixture_of_other_formulas": [{"formula": "C", "share_of_atoms": 0.558}, {"formula": "(NH4)2CO3·H2O", "space_group": "Pnma", "share_of_atoms": 0.327, "formation_energy_eV_per_atom": -0.855, "structure_is_from": "OQMD"}, {"formula": "H2O", "space_group": "R-3", "share_of_atoms": 0.115, "formation_energy_eV_per_atom": -1.067, "structure_is_from": "the Materials Project"}], "energy_above_that_mixture_meV_per_atom": 224}, "structure": {"cell": {"a": 7.647, "b": 5.234, "c": 12.366, "beta": 91.2}, "sites": [["C", "2a", 0.0166, 0, 0.1729], ["C", "2a", 0.0581, 0.1705, 0.0913], ["C", "2a", 0.0672, 0.1457, 0.667], ["C", "2a", 0.0985, 0.6233, 0.2843], ["C", "2a", 0.1376, 0.8066, 0.2031], ["C", "2a", 0.1456, 0.9766, 0.5826], ["C", "2a", 0.1518, 0.5305, 0.7709], ["C", "2a", 0.1826, 0.3387, 0.6891], ["C", "2a", 0.2185, 0.1569, 0.0398], ["C", "2a", 0.2222, 0.4395, 0.314], ["C", "2a", 0.3027, 0.7961, 0.1524], ["C", "2a", 0.3305, 0.3142, 0.6144], ["C", "2a", 0.3401, 0.9745, 0.0707], ["C", "2a", 0.3851, 0.4322, 0.2649], ["C", "2a", 0.4246, 0.607, 0.1858], ["H", "2a", 0.0368, 0.8163, 0.9306], ["H", "2a", 0.1901, 0.3022, 0.3759], ["H", "2a", 0.2472, 0.2933, 0.9765], ["H", "2a", 0.3869, 0.02, 0.501], ["H", "2a", 0.4668, 0.9668, 0.0329], ["H", "2a", 0.4801, 0.2882, 0.2882], ["H", "2a", 0.4482, 0.0988, 0.8513], ["O", "2a", 0.0898, 0.7775, 0.5457], ["O", "2a", 0.2543, 0.7059, 0.7934], ["O", "2a", 0.4548, 0.4567, 0.6026], ["N", "2a", 0.3006, 0.0931, 0.5554]], "relaxed_in": "r²SCAN+rVV10", "before_relaxation": {"source": "a measured one from the Crystallography Open Database", "space_group": "P2_1", "cell": {"a": 7.721, "b": 5.32, "c": 12.833, "beta": 90.07}, "sites": [["C", "2a", 0.014, 0, 0.1749], ["C", "2a", 0.0553, 0.1616, 0.0947], ["C", "2a", 0.069, 0.1622, 0.6645], ["C", "2a", 0.0963, 0.6348, 0.2858], ["C", "2a", 0.1345, 0.8094, 0.205], ["C", "2a", 0.1467, 0.9979, 0.58], ["C", "2a", 0.1527, 0.5315, 0.7692], ["C", "2a", 0.1823, 0.3465, 0.6868], ["C", "2a", 0.214, 0.1448, 0.0429], ["C", "2a", 0.2177, 0.4555, 0.3134], ["C", "2a", 0.297, 0.7949, 0.1532], ["C", "2a", 0.3314, 0.3271, 0.6128], ["C", "2a", 0.3331, 0.9652, 0.0721], ["C", "2a", 0.3789, 0.4438, 0.2632], ["C", "2a", 0.4168, 0.609, 0.1856], ["H", "2a", 0.0265, 0.7881, 0.9259], ["H", "2a", 0.1913, 0.3374, 0.3677], ["H", "2a", 0.24, 0.2585, 0.987], ["H", "2a", 0.369, 0.0599, 0.506], ["H", "2a", 0.4423, 0.956, 0.0366], ["H", "2a", 0.4623, 0.3193, 0.2836], ["H", "2a", 0.4725, 0.0993, 0.8481], ["O", "2a", 0.0916, 0.8068, 0.5436], ["O", "2a", 0.2553, 0.6999, 0.7915], ["O", "2a", 0.4543, 0.4668, 0.6031], ["N", "2a", 0.3006, 0.1151, 0.554]]}}, "measured": ["Measured at 293 K: a = 7.721 Å, b = 5.320 Å, c = 12.833 Å and β = 90.07° (Lenk et al., The Journal of organic chemistry, 2014; COD 4030026). The relaxed volume is 6.1% smaller. In the measured cell, the relaxed fractional coordinates put every atom but H within 0.13 Å of its measured place, and every H within 0.27 Å. A measured place of H is often rough, above all where it was found with X-rays, which hardly see H and put it too near the atom that it is bonded to."], "notes_on_the_results": {"notes": ["DFT reaches this structure both by itself and after a learned potential has taken the relaxation's first steps. No distortion of lower symmetry was looked for, except any that an order of spins or orbitals brings, so the crystal may be unstable against one.", "Its volume ends 6% smaller than in the measured structure from which it began. The calculation leaves out thermal and zero-point expansion.", "The strongest bonds, judged by their lengths, form separate C₁₅H₇O₃N groups, and the shortest contact between those is H–O at 1.81 Å. Between atoms other than H it is O–N at 2.82 Å.", "No moments survive from a start with parallel spins.", "The band gap is direct, at a point near k = (0, 0.43, 0). Here k is in the reciprocal axes of the conventional cell.", "In our tests on crystals of molecules, so narrow a gap in r²SCAN+rVV10 was typically 25 to 40% narrower than HSE06's, which may itself be too narrow."]}, "run_times": {"relaxation_and_ground_state": ["The learned potential PET-MAD, first guess at the structure, which DFT may not use (52 atoms): 58 s on 4 vCPUs (AMD EPYC).", "r²SCAN+rVV10 single point, 2 runs (52 atoms, spin-polarised): 14 s (18 k-points) and 15 s (24 k-points) on 16 vCPUs (AMD EPYC).", "r²SCAN+rVV10 relaxation, 5 runs (52 atoms): from 13 s (24 k-points, 2 steps) to 30 s (80 k-points, 2 steps) on 16 vCPUs, summing to 1.7 min.", "r²SCAN+rVV10 single point with band energies, 3 runs (52 atoms, 24 k-points): from 11 s (bands at 9 k-points) to 29 s (bands at 73 k-points) on 16 vCPUs (AMD EPYC), summing to 56 s.", "Together these used 54 vCPU-minutes."]}}